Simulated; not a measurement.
{"material": "Sb on AlN(10-10)", "family": "contacts to nitride semiconductors", "design": {"semiconductor": "AlN", "face": "(10-10)", "contact": "Sb"}, "name": "Sb on AlN(10-10)", "semiconductor": "AlN", "semiconductor_face": "(10-10)", "contact": "Sb", "contact_structure": "arsenic type", "contact_space_group": "R-3m", "spin": "none, so any magnetic order is left out", "terminating_element": null, "segregated_element": null, "method": "Periodic cells of alternating semiconductor and contact, each with two interfaces and its own orientation of the contact, which takes the strain. The learned potential PET-MAD chose each cell's endings and arrangement. Our DFT code then relaxed all but the semiconductor's middle in r²SCAN (PAW, 480 eV). A barrier joins r²SCAN's Fermi level to the bulk's HSE06 band edges through the electrostatic potential in that middle, with spin–orbit coupling in the valence edge. It and the interface energy are means of the cell's two interfaces. The interface energy is against the bulk semiconductor and the strained contact, whose strain energy is the learned potential's, at the chemical potentials given, which are in the middle of any range that is left free, and against the pure element for any added atoms. That with no reservoir has each cell at the potentials that favour it least, of those that the two crystals allow. A relaxation has settled once its forces are under 0.12 eV/Å and the next step promises under 0.03 eV, or once they are under 0.35 eV/Å and two steps have gained under 0.03 eV.", "check_against_measurements": {"summary": "This method failed its comparison with measurements on such contacts. Against published electron barriers of 13 contacts on GaN and AlN, it was 1.16 eV off (root mean square), though studies of n-type and p-type layers differ by more than that among themselves. Within one study, the difference between two contacts was 1.00 eV off, which is worse than the 0.42 eV of predicting none. AlGaN₂, BN, most compounds and interface energies are unchecked. That comparison came before the search was made to favour stoichiometric faces, and a rerun of most of its cases was still worse than predicting none. The calculated gaps of GaN and AlN are 3.15 and 5.61 eV, against a measured 3.43 (Liu et al., MRS Proceedings) and 6.02 (Physical Review B 82, 075208, 2010). So these values are this method's, and aren't known to be a real contact's.", "properties": {}}, "notes": ["with one cell, the barrier is that of the arrangement found, and another search could give a different one", "every interface is clean and at 0 K; the search lets the outer 3 to 4 Å of each crystal mix, which for a reactive metal can take up most or all of the contact, as that may be only 11 Å thick", "the search is short and can miss the lowest arrangement, and the barriers have no image lowering or band bending", "the k-mesh is shifted to leave out the zone's centre, so states at a band's very edge aren't sampled; a negative barrier means that the Fermi level lies in the band, and its size is rough", "VASP supplied the band edges' small steps from the k-mesh to the true extrema, and the spin–orbit shift", "in choosing the cells, any more or less N than a stoichiometric face has was priced at whichever end of the semiconductor's range of chemical potentials favours it least"], "electron_barrier_eV": 2.41, "hole_barrier_eV": 3.2, "hse06_band_gap_eV": 5.61, "interface_energy_J_per_m2": 1.86, "interface_energy_with_no_reservoir_J_per_m2": 1.86, "values_are": "means over the cells", "cells_without_a_result": 0, "barrier_standard_error_eV": 0.27, "barrier_standard_error_is": "from the 0.27 eV by which such a contact's cells usually scatter", "chemical_potentials_against_the_elements_eV": {"Al": -1.63, "N": -1.63, "Sb": 0.0}, "cells": [{"contact_face": "(01-12)", "contact_strains_percent": [6.1, -2.9], "area_angstrom2": 61.8, "formula": "Al72N72Sb30", "electron_barrier_eV": 2.41, "hole_barrier_eV": 3.2, "interface_energy_J_per_m2": 1.86, "k_mesh": [4, 4, 1], "largest_force_eV_per_angstrom": 0.115, "relaxation_settled": true, "thickest_mixed_layer_angstrom": 0.0, "contact_atoms": 30, "contact_atoms_over_3.6_angstrom_from_the_semiconductors": 18, "structure_from_the_learned_potential": {"lattice_angstrom": [[-6.212, 0.0, 0.0], [-3.106, -9.947, 0.0], [-1.538, 0.853, 39.647]], "species": ["Sb", "Sb", "Sb", "Sb", "Sb", "Sb", "N", "N", "N", "N", "Al", "Al", "Al", "Al", "Al", "Al", "N", "N", "N", "N", "Al", "Al", "N", "N", "Al", "N", "Al", "Al", "Al", "N", "N", "N", "N", "N", "Al", "Al", "Al", "Al", "Al", "N", "Al", "N", "Al", "N", "Al", "N", "Al", "N", "Al", "N", "Al", "N", "Al", "N", "Al", "N", "Al", "N", "Al", "N", "Al", "N", "Al", "N", "Al", "N", "Al", "N", "Al", "N", "Al", "N", "Al", "N", "Al", "N", "Al", "N", "Al", "N", "Al", "N", "Al", "N", "Al", "N", "Al", "N", "Al", "N", "Al", "N", "Al", "N", "Al", "N", "Al", "N", "Al", "N", "Al", "N", "Al", "N", "Al", "N", "Al", "N", "Al", "N", "Al", "N", "Al", "N", "Al", "N", "Al", "N", "Al", "Al", "Al", "Al", "N", "N", "N", "N", "N", "Al", "Al", "Al", "N", "Al", "N", "N", "Al", "Al", "N", "N", "N", "Al", "N", "Al", "Al", "Al", "Al", "Al", "N", "N", "N", "N", "Sb", "Sb", "Sb", "Sb", "Sb", "Sb", "Sb", "Sb", "Sb", "Sb", "Sb", "Sb", "Sb", "Sb", "Sb", "Sb", "Sb", "Sb", "Sb", "Sb", "Sb", "Sb", "Sb", "Sb"], "cartesian_positions_angstrom": [[-6.094, -9.606, -13.875], [-3.044, -6.74, -13.507], [-3.202, -9.606, -13.855], [-6.282, -6.741, -13.543], [-3.178, -2.967, -13.142], [-6.14, -2.952, -13.141], [-3.103, -6.792, -11.256], [-6.217, -6.796, -11.256], [-6.209, -1.929, -11.148], [-3.112, -1.928, -11.146], [-3.109, -0.061, -11.184], [-3.11, -4.922, -11.122], [-6.211, -4.927, -11.128], [-6.215, -0.058, -11.185], [-4.663, -7.437, -10.395], [-7.763, -7.436, -10.386], [-4.663, -9.346, -10.362], [-7.767, -9.344, -10.37], [-1.554, -4.371, -10.271], [-4.661, -4.373, -10.261], [-1.554, -2.496, -10.266], [-4.66, -2.497, -10.254], [-4.659, -6.88, -8.573], [-7.766, -6.879, -8.57], [-1.554, 0.019, -8.509], [-1.554, -1.876, -8.508], [-4.66, 0.02, -8.51], [-7.765, -4.984, -8.476], [-4.66, -4.988, -8.472], [-4.66, -1.874, -8.502], [-3.107, -9.345, -7.639], [-6.214, -9.345, -7.639], [-6.213, -4.379, -7.613], [-3.106, -4.378, -7.614], [-6.212, -7.452, -7.64], [-3.107, -7.452, -7.64], [-3.106, -2.474, -7.602], [-6.213, -2.474, -7.601], [-3.106, -4.965, -5.811], [-3.106, -6.863, -5.85], [-6.212, -4.965, -5.811], [-6.212, -6.863, -5.85], [-3.106, -9.931, -5.821], [-6.212, -1.882, -5.83], [-6.212, -9.931, -5.821], [-3.106, -1.882, -5.83], [-4.659, -7.446, -4.931], [-4.659, -9.345, -4.931], [-7.765, -7.446, -4.931], [-7.765, -9.345, -4.931], [-1.553, -2.472, -4.931], [-1.553, -4.371, -4.931], [-4.659, -2.472, -4.931], [-4.659, -4.371, -4.931], [-1.553, -4.959, -3.138], [-7.765, -6.858, -3.138], [-4.659, -4.959, -3.138], [-4.659, -6.858, -3.138], [-7.765, -9.932, -3.138], [-4.659, -1.885, -3.138], [-4.659, -9.932, -3.138], [-1.553, -1.885, -3.138], [-3.106, -7.446, -2.242], [-3.106, -9.345, -2.242], [-6.212, -7.446, -2.242], [-6.212, -9.345, -2.242], [-6.212, -2.472, -2.242], [-6.212, -4.371, -2.242], [-3.106, -2.472, -2.242], [-3.106, -4.371, -2.242], [-6.212, -4.959, -0.448], [-6.212, -6.858, -0.448], [-3.106, -4.959, -0.448], [-3.106, -6.858, -0.448], [-6.212, -9.932, -0.448], [-3.106, -1.885, -0.448], [-3.106, -9.932, -0.448], [-6.212, -1.885, -0.448], [-7.765, -7.446, 0.448], [-7.765, -9.345, 0.448], [-4.659, -7.446, 0.448], [-4.659, -9.345, 0.448], [-4.659, -2.472, 0.448], [-4.659, -4.371, 0.448], [-1.553, -2.472, 0.448], [-1.553, -4.371, 0.448], [-4.659, -4.959, 2.242], [-4.659, -6.858, 2.242], [-1.553, -4.959, 2.242], [-7.765, -6.858, 2.242], [-4.659, -9.932, 2.242], [-1.553, -1.885, 2.242], [-7.765, -9.932, 2.242], [-4.659, -1.885, 2.242], [-6.212, -7.446, 3.138], [-6.212, -9.345, 3.138], [-3.106, -7.446, 3.138], [-3.106, -9.345, 3.138], [-3.106, -2.472, 3.138], [-3.106, -4.371, 3.138], [-6.212, -2.472, 3.138], [-6.212, -4.371, 3.138], [-3.106, -4.959, 4.931], [-3.106, -6.858, 4.931], [-6.212, -4.959, 4.931], [-6.212, -6.858, 4.931], [-3.106, -9.932, 4.931], [-6.212, -1.885, 4.931], [-6.212, -9.932, 4.931], [-3.106, -1.885, 4.931], [-4.659, -7.451, 5.811], [-4.659, -9.349, 5.849], [-7.764, -7.45, 5.811], [-7.765, -9.349, 5.849], [-1.553, -2.47, 5.821], [-1.553, -4.368, 5.83], [-4.658, -2.47, 5.821], [-4.66, -4.368, 5.83], [-4.658, -4.958, 7.602], [-7.763, -4.96, 7.602], [-4.658, 0.01, 7.638], [-1.551, 0.01, 7.638], [-4.658, -6.863, 7.614], [-4.657, -1.883, 7.64], [-1.552, -1.883, 7.639], [-7.763, -6.863, 7.614], [-3.104, -4.359, 8.502], [-3.104, -2.465, 8.511], [-3.104, -7.471, 8.472], [-6.211, -2.466, 8.51], [-6.211, -9.362, 8.567], [-6.21, -7.468, 8.476], [-6.212, -4.361, 8.508], [-3.105, -9.364, 8.571], [-3.106, -4.98, 10.257], [-6.208, -4.978, 10.267], [-3.105, -6.857, 10.263], [-6.208, -6.855, 10.272], [-3.103, -1.882, 10.372], [-3.101, 0.024, 10.378], [-6.212, -1.884, 10.363], [-6.212, 0.023, 10.387], [-4.655, -7.406, 11.129], [-1.552, -2.542, 11.192], [-4.658, -2.543, 11.19], [-7.764, -7.403, 11.124], [-4.661, -9.279, 11.248], [-7.759, -9.279, 11.247], [-4.653, -4.411, 11.143], [-1.556, -4.412, 11.149], [-7.83, -5.438, 13.141], [-4.59, -5.436, 13.16], [-7.694, -9.233, 13.479], [-1.435, -2.155, 13.886], [-4.724, -9.24, 13.504], [-4.754, -2.163, 13.871], [-1.624, -2.714, 16.88], [-7.881, -9.266, 16.816], [-4.763, -5.956, 16.582], [-7.654, -5.625, 16.64], [-4.566, -2.266, 16.949], [-4.571, -8.855, 16.736], [-7.859, -5.939, 19.72], [-4.762, -2.696, 19.981], [-4.77, -9.305, 19.739], [-7.679, -8.883, 19.734], [-4.575, -5.624, 19.748], [-1.456, -2.311, 19.976], [-7.826, -9.331, 22.829], [-4.773, -5.918, 22.77], [-1.634, -2.686, 22.988], [-4.528, -2.32, 23.045], [-4.569, -8.846, 22.748], [-7.66, -5.581, 22.833]]}, "structure_relaxed_in_r2scan": {"lattice_angstrom": [[-6.212, 0.0, 0.0], [-3.106, -9.947, 0.0], [-1.548, 1.331, 40.081]], "species": ["Sb", "Sb", "Sb", "Sb", "Sb", "Sb", "N", "N", "N", "N", "Al", "Al", "Al", "Al", "Al", "Al", "N", "N", "N", "N", "Al", "Al", "N", "N", "Al", "N", "Al", "Al", "Al", "N", "N", "N", "N", "N", "Al", "Al", "Al", "Al", "Al", "N", "Al", "N", "Al", "N", "Al", "N", "Al", "N", "Al", "N", "Al", "N", "Al", "N", "Al", "N", "Al", "N", "Al", "N", "Al", "N", "Al", "N", "Al", "N", "Al", "N", "Al", "N", "Al", "N", "Al", "N", "Al", "N", "Al", "N", "Al", "N", "Al", "N", "Al", "N", "Al", "N", "Al", "N", "Al", "N", "Al", "N", "Al", "N", "Al", "N", "Al", "N", "Al", "N", "Al", "N", "Al", "N", "Al", "N", "Al", "N", "Al", "N", "Al", "N", "Al", "N", "Al", "N", "Al", "N", "Al", "Al", "Al", "Al", "N", "N", "N", "N", "N", "Al", "Al", "Al", "N", "Al", "N", "N", "Al", "Al", "N", "N", "N", "Al", "N", "Al", "Al", "Al", "Al", "Al", "N", "N", "N", "N", "Sb", "Sb", "Sb", "Sb", "Sb", "Sb", "Sb", "Sb", "Sb", "Sb", "Sb", "Sb", "Sb", "Sb", "Sb", "Sb", "Sb", "Sb", "Sb", "Sb", "Sb", "Sb", "Sb", "Sb"], "cartesian_positions_angstrom": [[-6.21, -9.66, -13.906], [-3.105, -6.769, -13.504], [-3.1, -9.614, -13.884], [-6.21, -6.81, -13.544], [-3.104, -3.023, -13.155], [-6.216, -3.012, -13.144], [-3.105, -6.768, -11.271], [-6.212, -6.777, -11.26], [-6.212, -1.932, -11.143], [-3.106, -1.925, -11.136], [-3.106, -0.058, -11.236], [-3.106, -4.887, -11.141], [-6.212, -4.901, -11.145], [-6.212, -0.06, -11.237], [-4.661, -7.436, -10.407], [-7.762, -7.436, -10.407], [-4.657, -9.341, -10.365], [-7.766, -9.34, -10.364], [-1.552, -4.37, -10.244], [-4.661, -4.369, -10.243], [-1.554, -2.489, -10.272], [-4.659, -2.489, -10.272], [-4.657, -6.866, -8.571], [-7.766, -6.867, -8.571], [-1.553, 0.033, -8.538], [-1.552, -1.863, -8.498], [-4.658, 0.033, -8.537], [-7.765, -4.974, -8.482], [-4.659, -4.973, -8.481], [-4.66, -1.863, -8.498], [-3.106, -9.339, -7.634], [-6.212, -9.338, -7.633], [-6.212, -4.372, -7.6], [-3.106, -4.371, -7.599], [-6.212, -7.446, -7.655], [-3.106, -7.447, -7.653], [-3.106, -2.465, -7.614], [-6.212, -2.466, -7.612], [-3.106, -4.965, -5.818], [-3.106, -6.864, -5.845], [-6.212, -4.965, -5.819], [-6.212, -6.865, -5.846], [-3.106, -9.93, -5.834], [-6.212, -1.882, -5.823], [-6.212, -9.931, -5.834], [-3.106, -1.883, -5.824], [-4.659, -7.446, -4.931], [-4.659, -9.345, -4.931], [-7.765, -7.446, -4.931], [-7.765, -9.345, -4.931], [-1.553, -2.472, -4.931], [-1.553, -4.371, -4.931], [-4.659, -2.472, -4.931], [-4.659, -4.371, -4.931], [-1.553, -4.959, -3.138], [-7.765, -6.858, -3.138], [-4.659, -4.959, -3.138], [-4.659, -6.858, -3.138], [-7.765, -9.932, -3.138], [-4.659, -1.885, -3.138], [-4.659, -9.932, -3.138], [-1.553, -1.885, -3.138], [-3.106, -7.446, -2.242], [-3.106, -9.345, -2.242], [-6.212, -7.446, -2.242], [-6.212, -9.345, -2.242], [-6.212, -2.472, -2.242], [-6.212, -4.371, -2.242], [-3.106, -2.472, -2.242], [-3.106, -4.371, -2.242], [-6.212, -4.959, -0.448], [-6.212, -6.858, -0.448], [-3.106, -4.959, -0.448], [-3.106, -6.858, -0.448], [-6.212, -9.932, -0.448], [-3.106, -1.885, -0.448], [-3.106, -9.932, -0.448], [-6.212, -1.885, -0.448], [-7.765, -7.446, 0.448], [-7.765, -9.345, 0.448], [-4.659, -7.446, 0.448], [-4.659, -9.345, 0.448], [-4.659, -2.472, 0.448], [-4.659, -4.371, 0.448], [-1.553, -2.472, 0.448], [-1.553, -4.371, 0.448], [-4.659, -4.959, 2.242], [-4.659, -6.858, 2.242], [-1.553, -4.959, 2.242], [-7.765, -6.858, 2.242], [-4.659, -9.932, 2.242], [-1.553, -1.885, 2.242], [-7.765, -9.932, 2.242], [-4.659, -1.885, 2.242], [-6.212, -7.446, 3.138], [-6.212, -9.345, 3.138], [-3.106, -7.446, 3.138], [-3.106, -9.345, 3.138], [-3.106, -2.472, 3.138], [-3.106, -4.371, 3.138], [-6.212, -2.472, 3.138], [-6.212, -4.371, 3.138], [-3.106, -4.959, 4.931], [-3.106, -6.858, 4.931], [-6.212, -4.959, 4.931], [-6.212, -6.858, 4.931], [-3.106, -9.932, 4.931], [-6.212, -1.885, 4.931], [-6.212, -9.932, 4.931], [-3.106, -1.885, 4.931], [-4.659, -7.452, 5.818], [-4.659, -9.351, 5.842], [-7.765, -7.453, 5.817], [-7.765, -9.351, 5.84], [-1.553, -2.469, 5.836], [-1.553, -4.368, 5.825], [-4.659, -2.47, 5.837], [-4.659, -4.369, 5.826], [-4.659, -4.954, 7.616], [-7.765, -4.954, 7.615], [-4.659, 0.01, 7.647], [-1.553, 0.012, 7.651], [-4.659, -6.859, 7.599], [-4.659, -1.884, 7.639], [-1.553, -1.882, 7.638], [-7.765, -6.858, 7.597], [-3.105, -4.35, 8.506], [-3.105, -2.454, 8.547], [-3.106, -7.463, 8.481], [-6.213, -2.454, 8.546], [-6.215, -9.356, 8.556], [-6.213, -7.463, 8.481], [-6.213, -4.35, 8.506], [-3.103, -9.356, 8.555], [-3.106, -4.972, 10.277], [-6.214, -4.972, 10.277], [-3.106, -6.848, 10.241], [-6.214, -6.848, 10.241], [-3.105, -1.883, 10.376], [-3.103, 0.027, 10.398], [-6.212, -1.884, 10.375], [-6.215, 0.027, 10.398], [-4.66, -7.406, 11.132], [-1.552, -2.518, 11.269], [-4.659, -2.526, 11.258], [-7.765, -7.396, 11.132], [-4.659, -9.268, 11.222], [-7.765, -9.266, 11.248], [-4.66, -4.41, 11.159], [-1.554, -4.402, 11.17], [-7.762, -5.495, 13.114], [-4.663, -5.482, 13.112], [-7.763, -9.246, 13.535], [-1.552, -2.147, 13.972], [-4.653, -9.24, 13.582], [-4.651, -2.152, 13.929], [-1.528, -2.718, 17.247], [-7.766, -9.36, 16.936], [-4.664, -6.064, 16.86], [-7.775, -5.655, 16.935], [-4.667, -2.331, 17.273], [-4.685, -8.973, 16.827], [-7.764, -6.02, 19.954], [-4.65, -2.658, 20.314], [-4.658, -9.336, 20.01], [-7.781, -8.994, 19.939], [-4.672, -5.614, 20.006], [-1.554, -2.32, 20.345], [-7.761, -9.304, 23.068], [-4.665, -5.978, 22.99], [-1.527, -2.631, 23.454], [-4.658, -2.244, 23.502], [-4.678, -8.918, 22.98], [-7.765, -5.549, 23.121]]}}], "run_times": ["structure search with the learned potential PET-MAD (174 atoms): 646 s on 16 vCPUs (AMD EPYC).", "r²SCAN relaxation in our DFT code (174 atoms): 721 s on 16 vCPUs (Intel Xeon).", "r²SCAN single point in our DFT code (174 atoms): 563 s on 16 vCPUs (Intel Xeon)."]}